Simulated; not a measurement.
{"material": "amorphous Ga₁₂Te₈₈", "family": "selector and phase-change alloys", "design": {"base": "Te", "second": "Ga", "second_percent": 12, "third": null, "third_percent": 0, "fourth": null, "fourth_percent": 0}, "nominal_atomic_percent": {"Ga": 12.0, "Te": 88.0}, "method": "One cell of this glass. A learned potential (a NEP) made a melt of about 100 atoms at 1400 K. The DFT code then cooled it on r²SCAN+rVV10's own forces, from 1200 to 300 K at 14 K/ps under 0.3 GPa, at Γ, with large-core PAW datasets, a cutoff of 300 eV, a smearing of 0.15 eV, steps of 12 fs and a loose convergence of the electrons. It then relaxed the atoms and the volume at 0 K, with its usual datasets. One cell's values scatter about the glass's. The load was chosen to bring six trial glasses near their measured densities when a learned potential cooled them. So fast a quench leaves more disorder than a real glass has, and the composition may really crystallise or unmix. The DFT code calculated the cells in r²SCAN+rVV10 at Γ, without spin. A cell counts as relaxed if no force is over 0.15 eV/Å. A learned potential proposes how the ions follow a strain or a field, and directions in which it slides are pinned. That can leave one cell's modulus a fifth too high. The moduli are Voigt's averages, an upper bound. Neighbours are counted within 0.4 Å of the sum of their covalent radii but not across four-membered rings, and their means are over the atoms. The mean bond length averages each kind of bond's median. The formation energy is from the elements' crystals, in the same build and at the same cutoff but on their own k-meshes, with no correction. The electrons' responses are plain r²SCAN's. ε∞ and the Born charges are by perturbation theory, on a shifted 2×2×2 mesh. The spectrum is the DFT code's, of independent electrons on a 2×2×2 mesh, with the empty bands raised by HSE06's shift. Tauc's line is fitted where α is 100,000 to 400,000 per cm. The index is at 1550 nm, from that spectrum alone. The index leaves out the defects' absorption, below the Tauc gap or under 0.25 eV in r²SCAN. A nearly gapless cell's index can be a fifth from the others'. In plain r²SCAN this cell's gap is 0.48 eV at Γ, but 0.34 eV on the spectrum's mesh, so a gap at Γ overstates its band gap.", "check_against_measurements": "None of these values has been checked against measurements.", "atoms_in_the_cell": {"Ga": 12, "Te": 88}, "density_g_per_cm3": 5.5, "youngs_modulus_gpa": null, "mean_coordination": 2.58, "mean_bond_length_angstrom": 2.769, "formation_energy_ev_per_atom": -0.001, "static_dielectric_constant": 28.513, "refractive_index": 4.347, "tauc_gap_ev": 0.645, "bulk_modulus_gpa": null, "shear_modulus_gpa": null, "electronic_dielectric_constant": 15.951, "hse06_gap_between_levels_at_gamma_ev": 0.729, "failures": [], "structure_relaxed_by_dft": {"cubic_cell_side_angstrom": 15.387, "positions_angstrom": {"Ga": [[15.347, 10.927, 9.399], [11.9, 12.995, 1.04], [9.954, 4.453, 7.951], [12.401, 4.11, 5.152], [1.328, 7.859, 11.884], [4.242, 4.154, 5.442], [0.265, 4.165, 10.968], [3.421, 0.498, 9.208], [4.673, 10.962, 13.135], [6.14, 3.155, 2.425], [3.687, 11.441, 9.873], [15.35, 14.621, 14.819]], "Te": [[11.312, 11.081, 2.683], [0.478, 12.272, 2.291], [9.384, 14.207, 5.262], [7.878, 8.355, 3.221], [13.937, 13.658, 12.78], [2.963, 3.926, 7.777], [12.489, 11.771, 14.187], [6.553, 3.023, 4.999], [7.042, 8.581, 14.902], [4.619, 13.592, 8.574], [3.841, 7.297, 11.807], [9.803, 7.554, 5.181], [3.7, 4.334, 14.757], [7.69, 0.805, 14.835], [2.136, 13.43, 0.339], [2.545, 12.223, 12.115], [7.581, 5.799, 0.098], [9.189, 13.594, 12.527], [5.633, 14.133, 5.01], [5.758, 12.545, 14.904], [14.052, 14.374, 1.752], [13.399, 0.969, 10.832], [12.558, 5.366, 1.617], [14.733, 10.285, 5.156], [2.534, 3.335, 3.592], [3.979, 8.759, 14.536], [12.574, 11.452, 6.498], [8.12, 0.491, 7.133], [13.211, 9.492, 1.5], [13.924, 4.702, 12.936], [10.696, 11.756, 10.971], [2.603, 3.362, 11.768], [1.678, 12.629, 6.529], [12.92, 6.321, 10.768], [8.656, 9.234, 7.688], [6.323, 10.261, 6.614], [14.063, 3.178, 9.169], [4.439, 1.301, 1.678], [1.482, 1.212, 7.448], [6.904, 0.989, 11.098], [9.036, 8.688, 12.911], [1.353, 9.582, 15.266], [0.517, 6.589, 9.691], [5.282, 2.365, 9.125], [9.895, 6.083, 13.194], [12.414, 1.186, 15.258], [9.886, 15.215, 9.204], [10.501, 5.263, 3.584], [11.41, 1.339, 2.709], [8.095, 4.584, 11.633], [15.009, 1.88, 14.779], [13.933, 2.868, 3.484], [2.175, 9.953, 8.316], [9.657, 12.477, 8.523], [7.561, 10.874, 4.217], [11.385, 6.729, 7.867], [0.613, 5.271, 4.187], [12.946, 8.763, 12.106], [13.023, 14.539, 8.81], [0.294, 13.523, 9.018], [9.891, 14.594, 1.37], [12.957, 10.048, 8.887], [6.401, 14.908, 2.467], [2.107, 7.389, 5.514], [13.756, 5.964, 6.481], [10.148, 3.336, 10.339], [5.942, 10.43, 10.862], [8.36, 11.808, 14.504], [7.485, 5.187, 7.515], [4.72, 6.714, 5.128], [11.119, 2.552, 6.673], [1.342, 15.085, 5.154], [5.142, 5.556, 1.558], [3.36, 6.654, 8.933], [2.263, 0.617, 11.582], [11.989, 14.878, 4.84], [1.905, 8.829, 2.738], [11.43, 7.591, 0.396], [13.654, 7.969, 4.029], [6.52, 13.485, 10.783], [8.433, 2.971, 1.052], [5.364, 1.318, 13.439], [3.45, 12.623, 4.005], [7.89, 7.101, 9.472], [15.384, 7.087, 14.197], [0.19, 10.308, 12.006], [1.402, 5.296, 0.509], [4.334, 10.024, 3.053]]}}, "notes_on_the_results": {"why_null": "Values of youngs_modulus_gpa, bulk_modulus_gpa and shear_modulus_gpa that aren't known to be sound are left out."}, "run_times": ["melt and quench on a learned NEP in LAMMPS, and an anneal on PET-MAD-S 1.6, of which only 4 hot melts are used here, 6 runs (100 atoms): 966 to 1,057 s each on 4 vCPUs (AMD EPYC).", "r²SCAN+rVV10 dynamics in the DFT code, for one of a quench's four stages, 16 runs (100 atoms): 153 to 237 s each on one H100.", "r²SCAN+rVV10 relaxation, 4 runs (100 atoms): 172 to 273 s each on 8 vCPUs (AMD EPYC).", "r²SCAN optical spectrum and HSE06 levels in the DFT code, 4 runs (100 atoms): 355 to 518 s each on 16 vCPUs (Intel Xeon).", "r²SCAN+rVV10 elastic constants in the DFT code, with the ions' moves proposed by the learned potential PET-MAD-S 1.6, 4 runs (100 atoms): 226 to 382 s each on 16 vCPUs (AMD EPYC, Intel Xeon).", "r²SCAN response to a field in the DFT code, 4 runs (100 atoms): 23 to 36 s each on one H100.", "r²SCAN+rVV10 force constants in the DFT code, along moves proposed by the learned potential PET-MAD-S 1.6, 4 runs (100 atoms): 139 to 297 s each on 16 vCPUs (AMD EPYC, Intel Xeon)."]}